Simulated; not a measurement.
{"property": "formation energy and charge levels of a defect in a 2D semiconductor or insulator", "host": "monolayer SnS₂ (1T)", "formula": "SnS2", "defect": "Ni on a site of Sn", "symbol": "Ni_Sn", "series": ["Atoms on a site of Sn, in monolayer SnS₂, with what is put in changing", "Monolayers with Ni on the site of a cation, with the host changing"], "method": "Plane-wave PAW DFT in our DFT code, on a free-standing monolayer that repeats only in its plane, with no symmetry and no vibrations. r²SCAN+rVV10 made 77 rough relaxations in a cell of 36 sites at one k-point, from different sites, remade bonds, random moves and net spins, and from the lowest neutral shapes among 120 relaxations in a learned potential. The search had no starts from the learned potential PET-MAD. In 3,051 other cases its starts gave a neutral form over 0.1 eV (4% of a typical gap) below the other first starts' in 1.0%, and such a form of another defect in 2.4%. That test covered only neutral states. r²SCAN+rVV10 relaxed the lowest few at each charge in the main cell of 108 sites at Γ, and HSE06, which has no dispersion here, relaxed the lowest few of those, and each charge's shape at the next. r²SCAN+rVV10 also tried HSE06's lowest. rev-vdW-DF2 relaxed only r²SCAN+rVV10's lowest, or failing that HSE06's. Each of these three functionals has its own lattice, which is held. Forces were brought under 0.025 eV/Å. The charges from −2 to +2 were tried. The screened hybrid is a single point on HSE06's structure. It is r²SCAN with a share of exact exchange that follows the sheet's calculated screening, from 13% at short range to 100% at long range. Spin–orbit coupling is only in the values that name it, which are single points with any moment along the normal. Each listed charge's lowest state in the main cell was tested by our DFT code's search for lower electronic states. A charged cell is corrected to a lone defect by our own form of the dielectric-slab correction (after Komsa and others, Phys. Rev. X 4, 031044), with r²SCAN+rVV10's static polarisabilities and the far atoms' potentials. The large cell has 192 sites.", "lab_check_and_known_error": "This kind missed its lab check for levels, sites and ionisation energies, and passed it for the type of doping. The levels were measured by tunnelling in Mo and W dichalcogenides on substrates, while these sheets are free, and are themselves uncertain by 0.1 to 0.35 eV. With spin–orbit shifts added, HSE06's one-electron levels missed 21 measured depths by 0.30 eV on average (14% of the gap, against a mark of 10%), mostly by being shallower, and ordered 87% of clearly different pairs rightly. Its charge transition levels missed 12 by 0.29 eV (15%), the screened hybrid's by 0.27 (14%), and both ordered only 55% rightly. HSE06 had the measured type of doping in 24 of 26 cases, and the site, shape or spin in 10 of 14, some of them measured on thicker crystals, and two hosts' ionisation energies missed by 3% on average. Before doubtful measurements were set aside those were 25 of 29, 10 of 15 and, for three hosts, 6%. No formation energy was checked against a measurement. In r²SCAN+rVV10, and mostly in Mo and W dichalcogenides, a cell about twice as large moved formation energies and levels by 0.02 eV on average (under 1% of the mean energy or gap), though a shallow carrier's can move by 0.2. In that functional VASP repeated 49 formation energies to 0.02 eV on average (0.7% of their mean size), and 99 levels to under 0.01 eV (0.3% of the gap). In 59 cases from across this kind, a search with three times the starts found an HSE06 state that was over 0.1 eV lower (4% of a typical gap) at 10 of 195 charges, by up to 0.85 eV, though at none in a Mo or W dichalcogenide.", "definitions": "A defect counts as named while its guests stay near their sites and no other atom leaves its own by most of a bond. Other defects of the same atoms, such as swaps, weren't searched in full. Charge transition levels are thermodynamic, between the lowest shapes and spins found at each charge, and include the weakly screened energy of charging a sheet in vacuum. Of the band gaps, only the screened hybrid's and G₀W₀'s have that energy too, so a level just beyond another method's edge (a negative depth) can be inside a free sheet's gap. The screened hybrid's depths can be a few tenths of an eV too large, as its gap is mostly wider than G₀W₀'s and lacks spin–orbit coupling. A substrate or a dielectric would narrow the gap, and make donors and acceptors shallower. A carrier spreads over the cell if its mean weight on the outer half of the atoms is over 60% of that on all. A charge that is only such a carrier isn't counted, and a method that doesn't hold a charge has no value for its levels. A defect that is positive at mid-gap acts as a donor, and one that is negative as an acceptor, while a neutral one may still be a deep trap. There two charges are given where a level lies within 0.1 eV, and a neutral defect's spread carrier counts as given up. The screening length is 2π times the in-plane polarisability. One-electron levels are Kohn–Sham eigenvalues above that method's valence band, aligned by the far atoms with no charge correction. They're among the ten bands on either side of the last filled one, less those that spread over the cell. Without spin or spin–orbit coupling each holds two electrons. HSE06's solid reservoirs have r²SCAN+rVV10's cells, which are scaled to its own minimum unless they hold layers, chains or molecules. In a limit that is rich in one of the host's elements, the monolayer sets the other's, and no further compound is considered. A method in which the monolayer is unstable against its elements has no such limits. Heights count from the bent sheet, and nearest atoms are in Å from the defect's middle, with z along the normal. Moments are Hirshfeld's. A small v is a vacancy.", "notes": ["The functionals differ over magnetic metals, and HSE06 suits them least, so formation energies from metallic Ni are less sure, though the levels don't rest on that. In HSE06, r²SCAN+rVV10 and rev-vdW-DF2 that metal has 0.9, 0.7 and 0.6 μB, and a cohesion of 3.4, 4.8 and 4.9 eV an atom.", "In HSE06 the charge +2 isn't listed as stable, since it's the lowest only at Fermi levels where the perfect sheet itself traps carriers, or within 0.05 eV of those.", "In the screened hybrid the charge +2 is stable over less than 0.15 eV, which is within the method's error."], "host_values": {"lattice_constants_Å": {"HSE06": [3.66], "r²SCAN+rVV10": [3.655], "rev-vdW-DF2": [3.683]}, "bonds_in_HSE06_Å": {"Sn–S": [2.56]}, "band_gap_eV": {"HSE06": 2.52, "screened hybrid": 3.58, "r²SCAN+rVV10": 1.95, "rev-vdW-DF2": 1.48, "r²SCAN+rVV10 with spin–orbit coupling": 1.96, "G₀W₀ from r²SCAN, on HSE06's structure": 3.38}, "valence_band_from_the_vacuum_eV": {"HSE06": -7.44, "screened hybrid": -8.03, "r²SCAN+rVV10": -7.11, "rev-vdW-DF2": -6.95, "r²SCAN+rVV10 with spin–orbit coupling": -7.11}, "static_screening_length_in_r²SCAN+rVV10_Å": 46.2, "carriers_trapped_by_the_perfect_sheet": {"about": "In the same cells and methods, the sheet with no defect was searched for a pair of holes or of electrons that traps itself, from joined atoms and broken bonds, and in HSE06 for a single carrier, from a few distortions. A positive depth means that they are lower trapped than in the band, and a negative one that the state is metastable. No barrier to trapping was calculated, and none of this was checked against a measurement.", "states": [{"carriers": "two holes", "structure_in_HSE06": "Of the host's atoms, these have drawn together: S–S from 3.66 to 2.11 Å. Of the host's atoms, these have drawn apart: S–Sn from 2.56 to 3.73 Å and S–Sn from 2.56 to 3.74 Å. The sheet bends by 0.2 Å across the cell.", "transition": "(+2/0)", "above_the_valence_band_eV": {"HSE06": 0.08, "screened hybrid": 0.51, "r²SCAN+rVV10": -0.37}}]}, "formation_energy_eV_per_formula_unit": {"HSE06": -1.36, "r²SCAN+rVV10": -1.38, "rev-vdW-DF2": -1.11}}, "formation_energy_when_neutral_eV": {"from fcc Ni and α-Sn": {"HSE06": 1.21, "r²SCAN+rVV10": 1.11, "rev-vdW-DF2": 0.85, "r²SCAN+rVV10 in the large cell": 1.13}, "on the two limits": "They are lower bounds, since a guest's own compounds with the host's elements may form first, which can raise them by several eV.", "Sn-rich, with Ni from fcc Ni": {"HSE06": 1.21, "r²SCAN+rVV10": 1.11, "rev-vdW-DF2": 0.85}, "S-rich, with Ni from fcc Ni": {"HSE06": -0.15, "r²SCAN+rVV10": -0.27, "rev-vdW-DF2": -0.26}}, "charge_with_the_Fermi_level_at_mid_gap": {"HSE06": "0", "screened hybrid": "0", "r²SCAN+rVV10": "0", "rev-vdW-DF2": "0"}, "charges_stable_within_the_gap": {"HSE06": [1, 0, -1, -2], "screened hybrid": [2, 1, 0, -1, -2]}, "charge_transition_levels": [{"transition": "(+2/+1)", "caution": "Some of these results are doubtful; see the notes after them.", "from_the_vacuum_eV": {"HSE06": -7.44, "screened hybrid": -7.46, "r²SCAN+rVV10": -7.11, "rev-vdW-DF2": -6.94, "r²SCAN+rVV10 with spin–orbit coupling": -7.1, "r²SCAN+rVV10 in the large cell": -7.12}, "above_the_valence_band_eV": {"HSE06": 0.01, "screened hybrid": 0.56, "r²SCAN+rVV10": 0.01, "rev-vdW-DF2": 0.01, "r²SCAN+rVV10 with spin–orbit coupling": 0.01, "r²SCAN+rVV10 in the large cell": -0.01}, "below_the_conduction_band_eV": {"HSE06": 2.52, "screened hybrid": 3.02, "r²SCAN+rVV10": 1.95, "rev-vdW-DF2": 1.48, "r²SCAN+rVV10 with spin–orbit coupling": 1.95, "r²SCAN+rVV10 in the large cell": 1.96}, "notes_on_the_results": {"caution": ["In HSE06 and the screened hybrid the perfect sheet's own level for trapped holes is deeper than this one or within 0.2 eV of it, so in this step the defect holds them little better, if at all. At the charge +2 the same atoms were 0.6 eV lower as another defect, in HSE06, which isn't counted."]}}, {"transition": "(+1/0)", "from_the_vacuum_eV": {"HSE06": -6.63, "screened hybrid": -6.9, "r²SCAN+rVV10": -7.27, "rev-vdW-DF2": -7.26, "r²SCAN+rVV10 with spin–orbit coupling": -7.27, "r²SCAN+rVV10 in the large cell": -7.28}, "above_the_valence_band_eV": {"HSE06": 0.81, "screened hybrid": 1.12, "r²SCAN+rVV10": -0.16, "rev-vdW-DF2": -0.32, "r²SCAN+rVV10 with spin–orbit coupling": -0.16, "r²SCAN+rVV10 in the large cell": -0.17}, "below_the_conduction_band_eV": {"HSE06": 1.71, "screened hybrid": 2.46, "r²SCAN+rVV10": 2.11, "rev-vdW-DF2": 1.8, "r²SCAN+rVV10 with spin–orbit coupling": 2.11, "r²SCAN+rVV10 in the large cell": 2.12}}, {"transition": "(0/-1)", "from_the_vacuum_eV": {"HSE06": -5.84, "screened hybrid": -5.85, "r²SCAN+rVV10": -5.48, "rev-vdW-DF2": -5.31, "r²SCAN+rVV10 with spin–orbit coupling": -5.48, "r²SCAN+rVV10 in the large cell": -5.48}, "above_the_valence_band_eV": {"HSE06": 1.6, "screened hybrid": 2.18, "r²SCAN+rVV10": 1.64, "rev-vdW-DF2": 1.63, "r²SCAN+rVV10 with spin–orbit coupling": 1.63, "r²SCAN+rVV10 in the large cell": 1.63}, "below_the_conduction_band_eV": {"HSE06": 0.92, "screened hybrid": 1.41, "r²SCAN+rVV10": 0.32, "rev-vdW-DF2": -0.15, "r²SCAN+rVV10 with spin–orbit coupling": 0.32, "r²SCAN+rVV10 in the large cell": 0.32}}, {"transition": "(-1/-2)", "from_the_vacuum_eV": {"HSE06": -5.1, "screened hybrid": -5.11, "r²SCAN+rVV10": -4.66, "rev-vdW-DF2": -4.37, "r²SCAN+rVV10 with spin–orbit coupling": -4.65, "r²SCAN+rVV10 in the large cell": -4.66}, "above_the_valence_band_eV": {"HSE06": 2.34, "screened hybrid": 2.92, "r²SCAN+rVV10": 2.46, "rev-vdW-DF2": 2.58, "r²SCAN+rVV10 with spin–orbit coupling": 2.46, "r²SCAN+rVV10 in the large cell": 2.45}, "below_the_conduction_band_eV": {"HSE06": 0.18, "screened hybrid": 0.67, "r²SCAN+rVV10": -0.5, "rev-vdW-DF2": -1.1, "r²SCAN+rVV10 with spin–orbit coupling": -0.5, "r²SCAN+rVV10 in the large cell": -0.5}}], "agreement_of_the_methods": "HSE06, r²SCAN+rVV10 and rev-vdW-DF2 agree on the sign of the formation energy from the elements, and span 0.36 eV, or 30% of the largest. HSE06, screened hybrid, r²SCAN+rVV10 and rev-vdW-DF2 agree on its charge at mid-gap. From the vacuum, the 4 functionals' (+2/+1) levels span 0.52 eV, or 21% of HSE06's gap. From the vacuum, the 4 functionals' (+1/0) levels span 0.64 eV, or 25% of HSE06's gap. From the vacuum, the 4 functionals' (0/-1) levels span 0.54 eV, or 21% of HSE06's gap. From the vacuum, the 4 functionals' (-1/-2) levels span 0.74 eV, or 29% of HSE06's gap.", "states": [{"charge": 2, "method": "HSE06", "net_spin_μB": 0, "structure": "One Ni lies on a site of Sn, with 6 S at 2.25 (×2), 2.27 (×3) and 2.35 Å. Around a taken site of Sn, S–S has closed from 3.66 to 3.22 Å (×2). Of the host's atoms, these have drawn together: S–S from 3.66 to 2.00 Å. Of the host's atoms, these have drawn apart: S–Sn from 2.56 to 3.65 Å (×2).", "Bader_charges_e": ["Ni +0.72"], "one_electron_levels_in_the_gap_eV": {"HSE06": ["1.95 (×2): empty, 64% on S, 32% on Ni"], "r²SCAN+rVV10 with spin–orbit coupling": ["1.20 (×4): empty"]}, "charge_correction_eV": 2.39, "nearest_atoms": ["Ni 0.00 0.00 -0.05", "S 1.00 1.11 -1.72", "S -1.00 1.11 -1.72", "S 1.65 -0.84 1.26", "S -1.65 -0.84 1.26", "S 0.00 -1.91 -1.29", "S 0.00 1.95 1.25", "Sn -1.82 -3.13 0.03", "Sn 1.82 -3.13 0.03", "Sn -1.75 3.30 -0.02", "Sn 1.75 3.30 -0.02", "Sn -3.83 -0.09 0.24", "Sn 3.83 -0.09 0.24"]}, {"charge": 1, "method": "HSE06", "net_spin_μB": 1, "structure": "One Ni lies 0.07 Å sideways from a site of Sn, with 6 S at 2.26 (×2), 2.29 (×2), 2.50 and 2.63 Å. Of the host's atoms, these have drawn together: S–S from 3.66 to 2.00 Å. Of the host's atoms, these have drawn apart: S–Sn from 2.56 to 3.63 Å and S–Sn from 2.56 to 3.65 Å.", "largest_moments_μB": ["Ni 1.02", "S 0.12", "S -0.12", "S -0.12", "S 0.09"], "Bader_charges_e": ["Ni +0.82"], "one_electron_levels_in_the_gap_eV": {"HSE06": ["0.10: up, filled, 92% on S, 7% on Sn", "0.42: up, filled, 84% on S, 12% on Ni", "1.88: up, empty, 76% on S, 20% on Ni", "0.06: down, filled, 92% on S, 7% on Sn", "0.09: down, filled, 92% on S, 7% on Sn"], "r²SCAN+rVV10 with spin–orbit coupling": ["0.14 (×2): filled", "0.68: filled", "1.51: empty", "1.88: empty"]}, "charge_correction_eV": 0.6, "nearest_atoms": ["Ni 0.00 0.00 -0.03", "S 0.99 1.22 -1.66", "S -1.01 1.22 -1.66", "S -1.67 -0.87 1.27", "S 1.68 -0.87 1.26", "S 0.00 -2.04 -1.48", "S 0.01 2.19 1.43", "Sn -1.78 -3.09 -0.08", "Sn 1.78 -3.09 -0.09", "Sn -1.72 3.35 0.09", "Sn 1.73 3.35 0.09", "Sn -3.79 -0.07 0.28", "Sn 3.80 -0.07 0.27"], "next_states_found": [{"higher_by_eV": {"HSE06": 0.06}, "net_spin_μB": 1, "structure": "One S lies 0.23 Å outwards and 1.02 Å sideways from a site of S, with 1 S at 2.03 Å, 1 Ni at 2.22 Å and 1 Sn at 2.89 Å. From it, that site's other neighbours are 1 Sn at 3.82 Å. One Ni lies 0.08 Å sideways from a site of Sn, with 6 S at 2.22, 2.27, 2.36, 2.41, 2.45 and 2.53 Å. Those two sites are 2.56 Å apart. Of the host's atoms, these have drawn apart: S–Sn from 2.56 to 3.57 Å."}, {"higher_by_eV": {"HSE06": 0.38}, "net_spin_μB": 3, "structure": "One S lies 0.77 Å beyond the sheet's outer plane of atoms, with 1 S at 1.98 Å and 1 Ni at 2.40 Å. One Ni lies 0.14 Å sideways from a site of Sn, with 5 S at 2.35 (×2), 2.40, 2.42 and 2.46 Å. From it, that site's other neighbours are 1 S at 3.14 Å. A site of S is empty, and around it Sn–Sn is 4.09 Å, against 3.66 Å in the perfect sheet. Those two sites are 2.56 Å apart. Of the host's atoms, these have drawn apart: S–Sn from 2.56 to 3.16 Å. The sheet bends by 0.1 Å across the cell."}]}, {"charge": 0, "method": "HSE06", "net_spin_μB": 0, "structure": "One Ni lies on a site of Sn, with 6 S at 2.31 Å.", "Bader_charges_e": ["Ni +0.76"], "one_electron_levels_in_the_gap_eV": {"HSE06": ["2.34 (×2): empty, 61% on S, 35% on Ni"], "r²SCAN+rVV10 with spin–orbit coupling": ["1.61 (×4): empty"]}, "nearest_atoms": ["Ni 0.00 0.00 0.01", "S 0.00 -1.89 -1.32", "S 1.63 0.94 -1.33", "S -1.64 0.94 -1.32", "S 1.63 -0.94 1.34", "S 0.00 1.89 1.34", "S -1.63 -0.94 1.35", "Sn -1.80 3.12 0.01", "Sn 1.80 -3.12 0.01", "Sn 3.60 0.00 0.01", "Sn 1.80 3.12 0.01", "Sn -1.80 -3.12 0.02", "Sn -3.60 0.00 0.02"], "next_states_found": [{"higher_by_eV": {"HSE06": 0.15}, "net_spin_μB": 2, "structure": "One Ni lies 0.06 Å along the normal from a site of Sn, with 6 S at 2.42 (×2), 2.44 (×2), 2.49 and 2.53 Å. Of the host's atoms, these have drawn together: S–S from 3.66 to 2.08 Å. Of the host's atoms, these have drawn apart: S–Sn from 2.56 to 3.66 Å and S–Sn from 2.56 to 3.68 Å."}]}, {"charge": -1, "method": "HSE06", "net_spin_μB": 1, "structure": "One Ni lies on a site of Sn, with 6 S at 2.32 (×4) and 2.60 (×2) Å.", "largest_moments_μB": ["Ni 1.00", "S 0.11", "S 0.11", "S -0.05", "S -0.05", "S -0.05", "S -0.05"], "Bader_charges_e": ["Ni +0.86"], "one_electron_levels_in_the_gap_eV": {"HSE06": ["0.12 (×3): up, filled, 92% on S, 6% on Sn", "0.19: up, filled, 92% on S, 7% on Sn", "0.68: up, filled, 85% on S, 12% on Ni", "2.15: up, empty, 70% on S, 26% on Ni", "0.09 (×3): down, filled, 92% on S, 7% on Sn", "0.29: down, filled, 92% on S, 6% on Sn"], "r²SCAN+rVV10 with spin–orbit coupling": ["0.03: filled", "0.10 (×5): filled", "0.12 (×5): filled", "0.20: filled", "0.33: filled", "1.02: filled", "1.78: empty"]}, "charge_correction_eV": 0.61, "nearest_atoms": ["Ni 0.00 0.00 0.00", "S 1.68 0.92 -1.30", "S 0.04 -1.92 -1.30", "S -0.04 1.92 1.31", "S -1.69 -0.92 1.31", "S 1.81 -1.05 1.54", "S -1.82 1.05 -1.54", "Sn 1.78 3.09 0.00", "Sn -1.78 -3.09 0.00", "Sn 1.82 -3.09 0.12", "Sn -1.82 3.09 -0.12", "Sn 3.58 -0.03 0.12", "Sn -3.58 0.03 -0.12"]}, {"charge": -2, "method": "HSE06", "net_spin_μB": 2, "structure": "One Ni lies on a site of Sn, with 6 S at 2.51 Å.", "largest_moments_μB": ["Ni 1.55", "S 0.07", "S 0.07", "S 0.07", "S 0.07", "S 0.07", "S 0.07"], "Bader_charges_e": ["Ni +0.94"], "one_electron_levels_in_the_gap_eV": {"HSE06": ["0.14 (×3): up, filled, 92% on S, 8% on Sn", "0.17: up, filled, 93% on S", "0.21 (×2): up, filled, 91% on S, 8% on Sn", "0.90 (×2): up, filled, 85% on S, 12% on Ni", "0.01 (×2): down, filled, 90% on S, 7% on Sn", "0.17 (×3): down, filled, 92% on S, 8% on Sn", "0.26 (×2): down, filled, 91% on S, 8% on Sn", "0.29: down, filled, 93% on S"], "r²SCAN+rVV10 with spin–orbit coupling": ["0.06: filled", "0.16 (×3): filled", "0.20 (×3): filled", "0.24 (×3): filled", "0.27: filled", "0.31 (×3): filled", "0.34: filled", "0.39: filled", "1.27 (×2): filled"]}, "charge_correction_eV": 2.44, "nearest_atoms": ["Ni 0.00 0.00 0.00", "S 0.00 2.07 1.43", "S 1.79 -1.03 1.43", "S -1.79 -1.03 1.43", "S -1.79 1.03 -1.43", "S 1.79 1.03 -1.43", "S 0.00 -2.07 -1.43", "Sn -1.78 3.08 0.00", "Sn 1.78 -3.08 0.00", "Sn 3.55 0.00 0.00", "Sn 1.78 3.08 0.00", "Sn -1.78 -3.08 0.00", "Sn -3.55 0.00 0.00"]}], "lowest_neutral_shapes_of_the_search": [{"method": "r²SCAN+rVV10, roughly, in the small cell", "above_the_lowest_eV": 0.0, "net_spin_μB": 0, "structure": "One Ni lies on a site of Sn, with 6 S at 2.32 Å."}, {"method": "r²SCAN+rVV10, roughly, in the small cell", "above_the_lowest_eV": 1.05, "net_spin_μB": 2, "structure": "One Ni lies on a site of Sn, with 6 S at 2.27 (×2), 2.29 (×2), 2.56 and 2.58 Å. Around a taken site of Sn, S–S has closed from 3.66 to 3.22 Å."}, {"method": "r²SCAN+rVV10, roughly, in the small cell", "above_the_lowest_eV": 1.08, "net_spin_μB": 2, "structure": "One Ni lies 0.06 Å along the normal and 0.05 Å sideways from a site of Sn, with 6 S at 2.38, 2.40 (×3), 2.47 and 2.52 Å. Of the host's atoms, these have drawn together: S–S from 3.66 to 2.09 Å. Of the host's atoms, these have drawn apart: S–Sn from 2.57 to 3.62 Å (×2)."}, {"method": "r²SCAN+rVV10, roughly, in the small cell", "above_the_lowest_eV": 1.36, "net_spin_μB": 2, "structure": "One S lies 0.56 Å beyond the sheet's outer plane of atoms, with 1 S at 2.05 Å and 1 Sn at 2.48 Å. One Ni lies 0.08 Å along the normal and 0.24 Å sideways from a site of Sn, with 5 S at 2.33 and 2.41 (×4) Å. A site of S is empty, and around it Sn–Sn is 3.91 Å, against 3.66 Å in the perfect sheet. Those two sites are 2.57 Å apart. Of the host's atoms, these have drawn apart: S–Sn from 2.57 to 3.26 Å."}], "run_times": ["r²SCAN+rVV10 single point in our DFT code (36 atoms): 12 s on 4 vCPUs (AMD EPYC).", "r²SCAN+rVV10 rough relaxations of the search, up to eight in turn, in our DFT code, 18 runs (36 atoms): 51 to 879 s each on 4 vCPUs (AMD EPYC 9755).", "relaxations with a learned potential, and not DFT (36 atoms): 9 s on one shared H100.", "r²SCAN+rVV10 single point in our DFT code, 7 runs (108 atoms): 27 to 169 s each on 16 vCPUs (AMD EPYC, AMD EPYC 9755).", "r²SCAN+rVV10 relaxation in our DFT code, 9 runs (108 atoms): 150 to 394 s each on 16 vCPUs (AMD EPYC 9755, Intel Xeon 6975P-C, Intel Xeon Platinum 8375C).", "HSE06 single point in our DFT code (108 atoms): 14 s on one H100.", "HSE06 relaxation in our DFT code, 19 runs (108 atoms): 14 to 50 s each on one H100.", "HSE06 search for a lower electronic state in our DFT code, 6 runs (108 atoms): 34 to 62 s each on one H100.", "r²SCAN+rVV10 search for a lower electronic state in our DFT code, 5 runs (108 atoms): 381 to 484 s each on 16 vCPUs (AMD EPYC 9755).", "screened hybrid single point in our DFT code (108 atoms): 26 s on one H200.", "screened hybrid single point with a search for a lower electronic state in our DFT code, 5 runs (108 atoms): 44 to 93 s each on one H100.", "rev-vdW-DF2 single point in our DFT code (108 atoms): 23 s on 16 vCPUs (AMD EPYC).", "rev-vdW-DF2 relaxation with a search for a lower electronic state in our DFT code, 5 runs (108 atoms): 106 to 333 s each on 16 vCPUs (AMD EPYC 9755).", "r²SCAN+rVV10 spin–orbit single point in our DFT code (108 atoms): 13 s on one H200.", "r²SCAN+rVV10 spin–orbit single point with a search for a lower electronic state in our DFT code, 5 runs (108 atoms): 16 to 33 s each on one H100.", "r²SCAN+rVV10 single point in our DFT code (192 atoms): 11 s on one H200.", "r²SCAN+rVV10 relaxation in our DFT code, 5 runs (192 atoms): 16 to 25 s each on one H100."]}